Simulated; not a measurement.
{"material": "amorphous B₆₂N₂₄H₁₄ at 2.915 g/cm³", "family": "covalent amorphous films", "design": {"base": "B", "second": "H", "second_percent": 14, "third": "N", "third_percent": 24, "fourth": null, "fourth_percent": 0, "packing": 104}, "nominal_atomic_percent": {"B": 62.0, "H": 14.0, "N": 24.0}, "method": "One cell of this glass, which learned potentials quenched from the melt and DFT then relaxed. One cell's values scatter about the glass's. Springs hindered gas molecules from forming while it was hot, and where there is Si they also hinder any O from bonding to C or H. The density is an input. So fast a quench leaves far more dangling bonds than a real film has, and the composition may really crystallise or unmix. VASP then calculated the cells in r²SCAN+rVV10 at one k-point, without spin. A cell counts as relaxed if no force is over 0.15 eV/Å. A learned potential proposes how the ions follow a strain or a field, and directions in which it slides are pinned. That can leave one cell's modulus a fifth too high. The moduli are Voigt's averages, an upper bound. Neighbours are counted within 0.4 Å of the sum of their covalent radii but not across four-membered rings, and their means are over the atoms other than hydrogen. The mean bond length averages each kind of bond's median, and leaves out bonds to hydrogen. The formation energy is from the elements' crystals and molecules, whose runs had their own cutoff and k-meshes, with no correction. The electrons' responses are plain r²SCAN's. The spectrum is of independent electrons on a finer mesh, with the empty bands raised by HSE06's shift. The index is at 633 nm, from ε∞ in a finite field, with that spectrum's dispersion. A defect's absorption can pull a cell's index below √ε∞.", "check_against_measurements": {"summary": "Against measurements on deposited films, at their measured densities, this method's mean error, and its root-mean-square error in a change, were: Young's modulus 15% high and 31% (9 cases, and 4 with no value); index 31% high and 76% (10 cases, and 7 with no value); dielectric constant κ 4% low and 23% (13 cases, and 1 with no value). Over amorphous materials of all sorts, they were 1% high and 2% for 50 bond lengths, and 1% high and 13% for 53 coordination numbers. The index did no better than predicting no change. No formation energy or thermal conductivity was compared.", "properties": {"Young's modulus": {"bar": "missed, with an error in a change of 31%, against a bar of 22% and 143% for predicting no change", "least_change_taken_as_resolved": "37%"}, "dielectric constant κ": {"bar": "missed, with an error in a change of 23%, against a bar of 15% and 40% for predicting no change", "least_change_taken_as_resolved": "27%"}, "mean bond length": {"bar": "missed, with an error in a change of 2.7% among films, against a bar of 2% and 22% for predicting no change", "least_change_taken_as_resolved": "4%"}, "mean coordination number": {"bar": "missed, with an error in a change of 13% (15% among films), against a bar of 10% and 69% for predicting no change", "least_change_taken_as_resolved": "17%"}}, "failed": {"refractive index": "an error in a change of 76%, against a bar of 3.5% and 18% for predicting no change"}}, "atoms_in_the_cell": {"B": 71, "H": 16, "N": 27}, "density_g_per_cm3": 2.915, "youngs_modulus_gpa": 544.51, "mean_coordination": 4.867, "mean_bond_length_angstrom": 1.65, "formation_energy_ev_per_atom": -0.194, "pressure_gpa": 27.24, "bulk_modulus_gpa": 321.502, "shear_modulus_gpa": 223.577, "hse06_gap_between_levels_at_gamma_ev": 1.142, "failures": ["It gave no response to a field. Its ε∞ was very uneven or far too large, as a level in the gap can make it, and is left out."], "structure_from_the_learned_potential": {"cubic_cell_side_angstrom": 8.715, "positions_angstrom": {"B": [[4.125, 4.288, 1.929], [1.584, 0.631, 3.4], [2.769, 7.308, 7.728], [4.758, 2.835, 1.379], [8.702, 5.237, 3.248], [5.701, 1.741, 4.063], [3.015, 5.055, 4.253], [3.228, 2.445, 4.82], [7.147, 7.112, 7.898], [5.312, 5.269, 8.633], [4.347, 5.421, 3.167], [6.876, 2.754, 3.203], [0.71, 0.57, 4.873], [6.206, 0.337, 6.209], [3.931, 4.493, 7.714], [3.174, 5.755, 5.817], [2.441, 2.164, 3.336], [2.682, 6.562, 0.499], [4.997, 8.18, 3.407], [0.681, 0.149, 6.857], [0.074, 3.591, 8.41], [5.353, 3.693, 7.826], [0.995, 6.592, 2.808], [7.461, 0.043, 1.239], [4.817, 5.229, 4.81], [2.33, 0.876, 0.186], [3.21, 2.832, 1.975], [8.248, 1.096, 7.601], [0.902, 1.472, 0.93], [5.828, 1.846, 2.197], [1.502, 7.349, 1.378], [5.364, 3.86, 5.517], [2.103, 7.888, 2.864], [6.197, 5.739, 3.852], [7.813, 7.048, 5.658], [2.254, 6.583, 3.958], [4.148, 7.731, 4.741], [8.621, 0.699, 3.348], [6.117, 3.672, 2.063], [2.428, 1.007, 4.809], [2.059, 3.638, 4.266], [3.614, 2.683, 7.911], [1.361, 5.673, 1.343], [0.022, 5.636, 0.308], [0.719, 7.998, 0.09], [4.533, 0.052, 8.534], [2.489, 4.051, 8.329], [8.249, 2.952, 4.581], [3.128, 7.797, 1.571], [5.751, 1.203, 8.522], [0.807, 5.783, 7.059], [8.02, 6.921, 3.081], [5.302, 6.977, 6.784], [6.602, 8.207, 3.852], [1.01, 3.176, 6.594], [5.255, 6.716, 2.56], [0.719, 3.074, 1.176], [3.7, 7.182, 3.107], [7.154, 5.546, 2.395], [0.835, 1.979, 2.565], [7.088, 4.983, 7.081], [2.281, 2.611, 0.515], [8.552, 4.788, 4.865], [6.101, 6.385, 1.234], [1.849, 7.361, 5.419], [3.538, 5.148, 0.49], [1.663, 5.036, 3.016], [3.951, 1.38, 2.033], [6.647, 4.698, 0.867], [2.327, 4.136, 1.398], [7.182, 4.383, 3.693]], "H": [[7.748, 2.948, 6.877], [0.093, 3.778, 1.884], [4.841, 1.904, 5.833], [5.87, 8.147, 0.292], [1.872, 2.392, 6.67], [6.568, 2.157, 7.004], [0.236, 1.497, 5.423], [3.643, 4.791, 6.587], [3.487, 1.969, 6.988], [7.525, 1.067, 4.88], [7.527, 2.582, 5.398], [3.769, 6.724, 1.113], [5.015, 0.424, 6.222], [3.327, 8.712, 6.311], [7.268, 2.041, 0.916], [2.734, 3.18, 5.601]], "N": [[3.548, 0.373, 0.954], [7.147, 6.929, 4.347], [8.242, 5.598, 6.125], [8.252, 2.146, 3.319], [4.77, 2.555, 5.03], [1.844, 8.604, 7.823], [6.742, 7.708, 6.558], [6.709, 1.198, 7.334], [6.087, 5.992, 7.57], [7.743, 4.631, 8.529], [0.781, 3.615, 5.126], [8.557, 2.576, 7.368], [1.231, 4.382, 7.589], [6.611, 1.277, 1.097], [4.246, 7.723, 7.659], [4.896, 0.914, 3.036], [4.493, 6.516, 5.588], [2.121, 6.463, 6.596], [0.489, 7.986, 5.663], [3.023, 8.474, 5.368], [6.266, 3.788, 6.634], [6.577, 0.71, 4.783], [4.958, 2.511, 8.617], [7.74, 8.4, 2.692], [8.598, 0.513, 0.346], [8.679, 6.795, 8.138], [6.713, 7.598, 0.536]]}}, "structure_relaxed_by_dft": {"cubic_cell_side_angstrom": 8.715, "positions_angstrom": {"B": [[4.125, 4.315, 1.913], [1.578, 0.664, 3.31], [2.77, 7.34, 7.717], [4.739, 2.846, 1.353], [8.71, 5.329, 3.26], [5.689, 1.788, 4.094], [3.104, 4.955, 4.359], [3.23, 2.627, 4.664], [7.147, 7.123, 7.9], [5.304, 5.231, 8.654], [4.384, 5.419, 3.176], [6.816, 2.76, 3.214], [0.721, 0.552, 4.813], [6.215, 0.354, 6.208], [3.891, 4.456, 7.625], [3.213, 5.733, 5.889], [2.436, 2.159, 3.284], [2.715, 6.589, 0.484], [4.99, 8.195, 3.424], [0.656, 0.154, 6.828], [0.037, 3.581, 8.441], [5.369, 3.71, 7.827], [1.057, 6.588, 2.855], [7.445, 0.061, 1.229], [4.876, 5.229, 4.831], [2.381, 0.897, 0.122], [3.214, 2.847, 1.96], [8.226, 1.126, 7.579], [0.861, 1.486, 0.941], [5.821, 1.863, 2.183], [1.527, 7.339, 1.393], [5.356, 3.861, 5.582], [2.167, 7.897, 2.853], [6.212, 5.778, 3.866], [7.813, 7.066, 5.661], [2.334, 6.58, 3.981], [4.165, 7.726, 4.765], [8.573, 0.735, 3.355], [6.153, 3.616, 2.011], [2.449, 1.022, 4.725], [1.93, 3.651, 4.164], [3.59, 2.672, 7.918], [1.401, 5.645, 1.354], [0.066, 5.633, 0.278], [0.742, 8.006, 0.106], [4.537, 0.075, 8.512], [2.477, 4.045, 8.311], [8.197, 3.024, 4.61], [3.158, 7.797, 1.543], [5.746, 1.218, 8.505], [0.81, 5.795, 7.038], [8.061, 6.962, 3.082], [5.33, 6.989, 6.788], [6.565, 8.22, 3.878], [0.989, 3.227, 6.597], [5.282, 6.75, 2.539], [0.667, 3.069, 1.209], [3.739, 7.167, 3.089], [7.205, 5.581, 2.407], [0.778, 2.094, 2.606], [7.09, 4.995, 7.1], [2.256, 2.616, 0.573], [8.507, 4.805, 4.855], [6.167, 6.365, 1.246], [1.879, 7.363, 5.411], [3.507, 5.144, 0.455], [1.732, 5.029, 3.084], [3.973, 1.398, 2.019], [6.654, 4.697, 0.879], [2.374, 4.171, 1.381], [7.154, 4.381, 3.687]], "H": [[7.72, 2.992, 6.899], [0.163, 3.853, 1.947], [4.697, 1.88, 5.838], [5.844, 8.083, 0.328], [1.873, 2.49, 6.727], [6.539, 2.179, 6.976], [0.361, 1.465, 5.472], [3.481, 4.604, 6.48], [3.474, 1.911, 7.026], [7.514, 1.102, 4.891], [7.552, 2.552, 5.43], [3.814, 6.741, 1.112], [5.022, 0.438, 6.204], [3.354, 0.065, 6.321], [7.265, 2.042, 0.894], [2.554, 2.036, 5.598]], "N": [[3.554, 0.393, 0.932], [7.165, 6.954, 4.353], [8.24, 5.618, 6.124], [8.218, 2.187, 3.367], [4.711, 2.565, 5.063], [1.842, 8.646, 7.794], [6.743, 7.724, 6.557], [6.701, 1.218, 7.316], [6.077, 5.994, 7.581], [7.752, 4.651, 8.55], [0.756, 3.627, 5.143], [8.55, 2.596, 7.364], [1.209, 4.407, 7.614], [6.594, 1.286, 1.066], [4.252, 7.751, 7.642], [4.881, 0.931, 3.043], [4.515, 6.512, 5.611], [2.137, 6.474, 6.601], [0.511, 7.991, 5.637], [3.054, 8.534, 5.381], [6.312, 3.768, 6.663], [6.571, 0.737, 4.796], [4.939, 2.517, 8.603], [7.728, 8.432, 2.688], [8.612, 0.524, 0.349], [8.701, 6.812, 8.132], [6.734, 7.604, 0.534]]}}, "run_times": ["melt and quenches on learned NEPs in LAMMPS, and an anneal on PET-MAD-S 1.6, 6 runs (108 to 114 atoms): 5,564 to 6,328 s each on 4 vCPUs (AMD EPYC).", "r²SCAN+rVV10 relaxation in VASP, 6 runs (108 to 114 atoms): 324 to 921 s each on 16 vCPUs (AMD EPYC, Intel Xeon).", "r²SCAN response to a field in VASP, with no result: 1,345 s on 16 vCPUs (Intel Xeon).", "r²SCAN+rVV10 elastic constants in VASP, 6 runs (108 to 114 atoms): 587 to 1,777 s each on 16 vCPUs (AMD EPYC, Intel Xeon).", "HSE06 levels in VASP, 4 runs (108 to 114 atoms): 43 to 75 s each on 16 vCPUs (AMD EPYC, Intel Xeon).", "r²SCAN optical spectrum in VASP, 4 runs (108 to 114 atoms): 154 to 330 s each on 16 vCPUs (AMD EPYC, Intel Xeon).", "r²SCAN response to a field in VASP, 3 runs (108 to 114 atoms): 593 to 1,158 s each on 16 vCPUs (AMD EPYC, Intel Xeon).", "r²SCAN+rVV10 force constants in VASP, 3 runs (108 to 114 atoms): 539 to 1,166 s each on 16 vCPUs (AMD EPYC).", "a step, with no result: 2,542 s on 16 vCPUs (AMD EPYC)."]}